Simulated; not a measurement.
{"formula": "Fe2Pt9In", "space_group": "P4/mmm", "property": "plasma frequency and Fermi velocity", "method": {"name": "r²SCAN", "program": "The DFT code and BoltzTraP2 26.3.1", "known_error": "In our tests on 28 metals, its plasma frequencies missed the measured ones by 13% in the median and were mostly too high, most of all in the magnets Fe and FeSn, at 1.7 and 2.6 times the measured."}, "notes": ["BoltzTraP2 interpolated the bands from 702 irreducible k-points. The sums over the Fermi surface are at 300 K, without spin–orbit coupling. The plasma frequency is Drude's, unscreened. All electrons are taken to have one mean free path λ, which isn't calculated. Correlations that make electrons heavier are left out.", "These are the figures of the magnetic order that is given, and can change much with that order.", "The remaining notes are on the crystal's structure and ground state.", "r²SCAN can give a metal moments that are too large, or that the real one lacks, and can choose the wrong order."], "structure": {"cell": {"a": 3.941, "c": 11.722}, "sites": [["Fe", "2g", 0, 0, 0.3371], ["Pt", "1c", 0.5, 0.5, 0], ["Pt", "2e", 0, 0.5, 0.5], ["Pt", "2h", 0.5, 0.5, 0.3381], ["Pt", "4i", 0, 0.5, 0.1779], ["In", "1a", 0, 0, 0]], "relaxed_in": "r²SCAN", "starting_structure": "a calculated one from the Alexandria database"}, "values": {"plasma_frequency_eV": 3.73, "rms_fermi_velocity_1e5_m_per_s": 3.46, "resistivity_times_mean_free_path_1e-16_ohm_m2": 13.5, "lowest_plasma_frequency_eV": 3.03, "highest_plasma_frequency_eV": 4.03, "resistivity_times_mean_free_path_along_best_axis_1e-16_ohm_m2": 11.4, "resistivity_times_mean_free_path_along_worst_axis_1e-16_ohm_m2": 21.0}, "ground_state": {"method": "r²SCAN", "program": "dft", "energy_above_hull_meV_per_atom": 0, "magnetic_order": "antiferromagnetic"}, "notes_on_the_results": {"notes": ["The plasma frequency is 4.03 eV in the ab plane and 3.03 along c, with a root mean square of 3.73. On their own k-mesh, these sums have 0.67 states per eV and atom at the Fermi level.", "The resistivity times λ is 11.4 × 10⁻¹⁶ Ω m² in the ab plane and 21.0 along c, with a harmonic mean of 13.5."]}, "run_times": {"this_property": ["r²SCAN single point with band energies, 8 runs (12 atoms, 800 k-points, spin-polarised): from 39 s (bands at 56 k-points) to 1.7 min (bands at 320 k-points) on 16 vCPUs (AMD EPYC), summing to 9.7 min.", "BoltzTraP2, band interpolation and Boltzmann transport, 4 runs (12 atoms, 18 bands): from 5 s (56 irreducible k-points) to 12 s (702 irreducible k-points) on 4 vCPUs (AMD EPYC), summing to 31 s.", "Together these used 2.6 vCPU-hours."]}}